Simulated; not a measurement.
{"title": "The binding of Si–Si pairs in Ru", "host": {"structure": "hexagonal close-packed", "space_group": "P6_3/mmc (194)", "sites_in_the_supercell": 96, "its_shortest_side_Å": 10.8}, "method": "Plane-wave PAW DFT in VASP 6.6.1, at 0 K and with no zero-point energy, in one periodic supercell of the ideal crystal. The learned potential PET-MAD proposed starts, and r²SCAN relaxed them. PBEsol and RPBE are single points on those structures, scaled to each one's own volume, and might themselves prefer others. All three share r²SCAN's corrections for a denser k-mesh and for elastic images. Relaxations were at a fixed lattice, at 420 eV on a 3×3×2 shifted mesh. The pairs' began shaken, and any symmetry that they nearly ended with was then made exact. The guests' values are from final single points at 500 eV, on a 4×4×4 shifted mesh, with Gaussian smearing of 0.2 eV extrapolated to none. The denser mesh is 6×6×6 shifted, with r²SCAN's density held, so VASP warns of its stress and forces, which aren't used. The ratios of the host's axes are r²SCAN's in our DFT code, another code. The potential relaxed 20 placings of the pair, and r²SCAN 6 of those: the nearest few, and the potential's lowest. So a lower form, or a bound one further apart, can have been missed. No run with a guest had spin.", "definitions": "A binding energy is the total energy of the two lone guests' cells, less that of the pair's cell and the perfect one, so it's positive where they attract. It's corrected for each cell's elastic energy with its periodic images, by point dipoles in an anisotropic continuum, from r²SCAN's stresses and stiffness in all three methods. Each guest is on the site that r²SCAN found lowest for it alone, of those listed as tried, and may shift in a pair. Only the lowest place of each sort is given, and another, such as a second kind of void, can lie within 0.03 eV. The host lacks only the atoms that the guests replace. No further vacancy, antisite or third guest takes part, and nothing precipitates, though any of those may lie far lower. Spins are collinear, with no spin–orbit coupling. A relaxation volume is that by which the free crystal would swell, and a moment is that in the atom's own sphere. A guest's neighbours are the host's atoms up to 0.35 Å beyond its nearest. A lone guest's offset of under 0.1 Å from its site may only be left from a shaken start.", "lab_check": "Pairs of two substitutional guests narrowly missed one of our marks against measurements. For five first-neighbour pairs of In in Cu and Ag, measured by perturbed angular correlation (tabulated by Baumvol et al., Phys. Rev. B 22, 5115), r²SCAN's mean error is 0.032 eV, or 29% of their mean binding, where the mark was 30%. But its mean error in their differences is 78% of the mean difference, where the mark was 70%. The sign is right in those five, and in five of six others of In in Ag (measured by Sternik and Królas). The sixth, In–Mn, attracts in the lab, while r²SCAN finds next to no binding. No other host, and no non-metal guest, was checked.", "known_errors": "The cell's size is probably the largest error. Going from 108 to 256 atoms moved r²SCAN's binding energy of the closest pair by 0.004 eV (2%) for Al–Al in Cu and 0.005 (10%) for Cu–Cu in Al, but by 0.08 (48%) for Ti–O in Al, whose greatest fell by 0.06 (60%). So one of under about 0.1 eV may be the cell's, even where the methods agree. Relaxing at the coarser settings can leave 0.02 eV, which is 20% of a weak binding of 0.1 eV. In five cases, denser meshes moved r²SCAN's by up to 0.024 eV (at most 14% of a case's largest), and the other two methods', with the shared correction, by up to 0.04 (at most 42%). In two, a higher cutoff with harder datasets moved them by up to 0.008 eV (5%). Those tests moved a lone guest's relaxation volume by up to 1.3 Å³ (20%). A harder search with the same potential, from another seed, found no lower pair in 6 of 6 cases. All these tests were in Al or Cu, but for one of the self-consistent mesh in Mo. Halving the smearing moves a binding energy by 0.005 eV on average (5% of a weak one), and by up to 0.025. No second code has repeated these values.", "host's_volume_per_atom_Å³": {"r²SCAN": 13.56, "PBEsol": 13.33, "RPBE": 13.97}, "lone_guests_in_r²SCAN": {"Si": {"site": "in place of Ru", "neighbours_Å": "6 Ru at 2.64, 6 Ru at 2.72", "off_its_site_Å": 0.0, "Bader_charge": 0.34, "relaxation_volume_Å³": -1.0, "principal_elastic_dipoles_eV": [-2.7, -2.7, -0.5]}}, "pairs": [{"distance_Å": 2.84, "binding_energy_eV": {"r²SCAN": -0.008, "PBEsol": 0.014, "RPBE": -0.003}, "of_which_the_corrections_eV": {"for_images": 0.005, "to_the_densest_mesh": -0.026}, "r²SCAN": {"their_sites'_distance_Å": 2.65, "shared_neighbours": 4, "change_in_relaxation_volume_Å³": 0.0, "host's_largest_move_Å": 0.05, "first Si": {"neighbours_Å": "2 Ru at 2.58, 2 Ru at 2.64, 1 Ru at 2.65, 2 Ru at 2.66, 4 Ru at 2.73", "off_its_site_Å": 0.1, "Bader_charge": 0.34}, "second Si": {"neighbours_Å": "2 Ru at 2.58, 2 Ru at 2.64, 1 Ru at 2.65, 2 Ru at 2.66, 4 Ru at 2.73", "off_its_site_Å": 0.1, "Bader_charge": 0.34}}}, {"distance_Å": 2.92, "binding_energy_eV": {"r²SCAN": -0.145, "PBEsol": -0.119, "RPBE": -0.123}, "of_which_the_corrections_eV": {"for_images": 0.001, "to_the_densest_mesh": -0.026}, "r²SCAN": {"their_sites'_distance_Å": 2.71, "shared_neighbours": 4, "change_in_relaxation_volume_Å³": 0.3, "host's_largest_move_Å": 0.04, "first Si": {"neighbours_Å": "2 Ru at 2.59, 1 Ru at 2.64, 2 Ru at 2.65, 2 Ru at 2.66, 1 Ru at 2.67, 1 Ru at 2.68, 1 Ru at 2.74, 1 Ru at 2.79", "off_its_site_Å": 0.1, "Bader_charge": 0.34}, "second Si": {"neighbours_Å": "2 Ru at 2.59, 1 Ru at 2.64, 2 Ru at 2.65, 2 Ru at 2.66, 1 Ru at 2.67, 1 Ru at 2.68, 1 Ru at 2.74, 1 Ru at 2.79", "off_its_site_Å": 0.1, "Bader_charge": 0.34}}}, {"distance_Å": 3.82, "binding_energy_eV": {"r²SCAN": 0.006, "PBEsol": -0.001, "RPBE": 0.003}, "of_which_the_corrections_eV": {"for_images": 0.001, "to_the_densest_mesh": -0.016}, "r²SCAN": {"their_sites'_distance_Å": 3.79, "shared_neighbours": 4, "change_in_relaxation_volume_Å³": 0.0, "host's_largest_move_Å": 0.03, "first Si": {"neighbours_Å": "3 Ru at 2.63, 1 Ru at 2.64, 2 Ru at 2.65, 2 Ru at 2.70, 2 Ru at 2.72, 2 Ru at 2.74", "off_its_site_Å": 0.02, "Bader_charge": 0.34}, "second Si": {"neighbours_Å": "3 Ru at 2.63, 1 Ru at 2.64, 2 Ru at 2.65, 2 Ru at 2.70, 2 Ru at 2.72, 2 Ru at 2.74", "off_its_site_Å": 0.02, "Bader_charge": 0.34}}}, {"distance_Å": 4.33, "binding_energy_eV": {"r²SCAN": -0.318, "PBEsol": -0.32, "RPBE": -0.289}, "of_which_the_corrections_eV": {"for_images": 0.002, "to_the_densest_mesh": -0.01}, "r²SCAN": {"their_sites'_distance_Å": 4.27, "shared_neighbours": 3, "change_in_relaxation_volume_Å³": 0.1, "host's_largest_move_Å": 0.03, "first Si": {"neighbours_Å": "3 Ru at 2.63, 3 Ru at 2.65, 6 Ru at 2.72", "off_its_site_Å": 0.03, "Bader_charge": 0.33}, "second Si": {"neighbours_Å": "3 Ru at 2.63, 3 Ru at 2.65, 6 Ru at 2.72", "off_its_site_Å": 0.03, "Bader_charge": 0.33}}}, {"distance_Å": 4.69, "binding_energy_eV": {"r²SCAN": 0.05, "PBEsol": 0.046, "RPBE": 0.045}, "of_which_the_corrections_eV": {"for_images": 0.003, "to_the_densest_mesh": -0.015}, "r²SCAN": {"their_sites'_distance_Å": 4.69, "shared_neighbours": 2, "change_in_relaxation_volume_Å³": -0.1, "host's_largest_move_Å": 0.02, "first Si": {"neighbours_Å": "6 Ru at 2.64, 4 Ru at 2.72, 2 Ru at 2.73", "off_its_site_Å": 0.01, "Bader_charge": 0.33}, "second Si": {"neighbours_Å": "2 Ru at 2.64, 4 Ru at 2.65, 2 Ru at 2.69, 4 Ru at 2.72", "off_its_site_Å": 0.01, "Bader_charge": 0.34}}}, {"distance_Å": 5.02, "binding_energy_eV": {"r²SCAN": 0.089, "PBEsol": 0.088, "RPBE": 0.079}, "of_which_the_corrections_eV": {"for_images": 0.001, "to_the_densest_mesh": -0.012}, "r²SCAN": {"their_sites'_distance_Å": 5.06, "shared_neighbours": 1, "change_in_relaxation_volume_Å³": -0.1, "host's_largest_move_Å": 0.02, "first Si": {"neighbours_Å": "2 Ru at 2.63, 2 Ru at 2.64, 1 Ru at 2.65, 1 Ru at 2.66, 1 Ru at 2.70, 2 Ru at 2.71, 1 Ru at 2.72, 2 Ru at 2.73", "off_its_site_Å": 0.02, "Bader_charge": 0.34}, "second Si": {"neighbours_Å": "2 Ru at 2.63, 2 Ru at 2.64, 1 Ru at 2.65, 1 Ru at 2.66, 1 Ru at 2.70, 2 Ru at 2.71, 1 Ru at 2.72, 2 Ru at 2.73", "off_its_site_Å": 0.02, "Bader_charge": 0.34}}}], "greatest_binding_energy_of_these_eV": {"r²SCAN": 0.089, "PBEsol": 0.088, "RPBE": 0.079}, "the_methods'_agreement": {"the_closest_form": "is within 0.02 eV of no binding in r²SCAN, PBEsol and RPBE", "each_method's_lowest_form": "attracts in r²SCAN, PBEsol and RPBE", "methods_that_prefer_another_form_than_r²SCAN's_by_over_0.02_eV": "none"}, "pairing_constant": {"about": "The number of pairs over the product of the lone guests' numbers, all three counted per host atom, in a dilute solution at equilibrium. It's summed over the listed forms that bind, each by its number of orientations, and has no vibrational or magnetic entropy, so it's good only to an order of magnitude at best. It's less sure where a lone guest rattles on its site, as F does in Cu, whose 24 orientations could as well count as one. The guests may not move fast enough to reach it.", "log10_at_100_°C": {"r²SCAN": 2.1, "PBEsol": 2.0, "RPBE": 1.9}, "log10_at_400_°C": {"r²SCAN": 1.6, "PBEsol": 1.6, "RPBE": 1.5}}, "atoms_near_r²SCAN's_lowest_pair_Å": "Si 0.00 0.00 0.00; Si -1.34 -2.33 4.24; Ru -1.34 -0.78 2.12; Ru 1.36 -0.77 2.12; Ru 0.00 -3.12 2.13; Ru 0.02 1.56 2.13; Ru -2.69 -3.12 2.11; Ru -1.34 -0.79 6.39; Ru -1.33 -0.78 -2.15; Ru 0.02 1.55 -2.15; Ru -2.68 -3.12 6.39; Ru 1.35 -0.78 -2.16; Ru 0.01 -3.11 6.40; Ru -2.70 0.02 -0.01; Ru -2.71 0.00 4.26; Ru 0.03 0.00 4.25; Ru -1.33 -2.36 -0.01; Ru -1.35 2.35 -0.01; Ru -4.06 -2.33 4.25; Ru 1.36 -2.35 -0.01; Ru 1.37 -2.33 4.25; Ru 1.38 2.35 -0.02; Ru -2.69 -4.70 4.26; Ru 2.73 0.01 -0.02; Ru 0.01 -4.70 4.26", "doubts": ["Some of these results are doubtful; see the notes after them."], "notes_on_the_results": {"doubts": ["r²SCAN's binding energy is still +0.09 eV in the farthest form, so further shells, and the guests' periodic images, may matter too.", "At 2.84 Å, the correction to the densest mesh is over half the size of r²SCAN's binding energy, and a denser one could change it again. The methods share that correction, so their agreement doesn't test it."]}, "run_times": ["a reference's energy against its size, by r²SCAN in VASP (2 atoms): 155 s on 32 vCPUs (AMD EPYC).", "a reference's energy against its size, by PBEsol in VASP (2 atoms): 89 s on 32 vCPUs (AMD EPYC).", "a reference's energy against its size, by RPBE in VASP (2 atoms): 108 s on 32 vCPUs (AMD EPYC).", "a relaxation by r²SCAN at the quick settings, in VASP, 8 runs (96 atoms): 1,445 to 6,792 s each on 32 vCPUs (AMD EPYC, Intel Xeon).", "the strained host, for its stiffness, by r²SCAN in VASP, 6 runs (2 atoms): 556 to 1,048 s each on 32 vCPUs (AMD EPYC).", "tests of the perfect cell for a distortion and a moment, by r²SCAN in VASP (96 atoms): 9,716 s on 32 vCPUs (AMD EPYC).", "a single point by r²SCAN at the final settings, and on a denser mesh with its density held, in VASP, 8 runs (96 atoms): 2,837 to 14,643 s each on 32 vCPUs (AMD EPYC, Intel Xeon).", "a search with the learned potential PET-MAD, 2 runs: 33 to 75 s each on 8 vCPUs (AMD EPYC, Intel Xeon).", "a single point by PBEsol at the final settings, in VASP, 8 runs (96 atoms): 826 to 2,964 s each on 32 vCPUs (AMD EPYC, Intel Xeon).", "a single point by RPBE at the final settings, in VASP, 8 runs (96 atoms): 623 to 2,840 s each on 32 vCPUs (AMD EPYC, Intel Xeon)."]}